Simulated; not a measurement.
{"formula": "GdFe3(BO3)4", "space_group": "R32", "property": "the thermal expansion, the Grüneisen parameter, and the volume and bulk modulus when warm", "method": {"name": "quasi-harmonic phonons, starting from the crystal as relaxed in r²SCAN+U (U = 2.5 eV on Fe)", "program": "The DFT code; the learned potential PET-OMat; the learned potential PET-MAD", "settings": {"functional": "PBEsol", "axes": false}, "run_in": "PBEsol", "in_general": "Phonons at a few wavevectors are calculated with the crystal pulled and pushed, after relaxing it in the chosen functional. Grüneisen's relation gives the expansion, at the volume of 0 K. Further anharmonicity and magnetic disorder are left out. For 50 simple crystals at 300 K, PBEsol and r²SCAN were typically 5–10% off measurement, and one time in ten a quarter off (Adachi, 2009; Corruccini and Gniewek, 1961; others). The DFT code gives the forces and stresses. Our own scripts take the compliance and the phonons by finite differences, and sum over the modes. Learned potentials, on structures that they relaxed, usually guide the choice of wavevectors and swelling."}, "caution": "Some of these results are doubtful; see the notes after them.", "values": {"mean_linear_thermal_expansion_at_300_K_by_PBEsol_in_10⁻⁶/K": null, "mean_linear_thermal_expansion_from_300_to_1000_K_by_PBEsol_in_10⁻⁶/K": null, "mean_Grüneisen_parameter_at_300_K_by_PBEsol": null, "thermal_pressure_coefficient_at_300_K_by_PBEsol_in_MPa/K": null, "Reuss_bulk_modulus_at_300_K_by_PBEsol_in_GPa": null, "heat_capacity_at_constant_pressure_at_300_K_by_PBEsol_in_J/(K·mol_of_atoms)": null, "volume_at_300_K_with_vibrations_by_PBEsol_in_Å³_per_atom": null, "mean_linear_thermal_expansion_at_300_K_in_the_full_quasi-harmonic_approximation_by_PBEsol_in_10⁻⁶/K": null, "share_of_the_positive_part_of_the_expansion_at_300_K_that_modes_with_a_negative_Grüneisen_parameter_cancel_by_PBEsol_in_%": null}, "structure": {"cell": {"a": 9.578, "c": 7.6}, "sites": [["Gd", "3a", 0, 0, 0], ["Fe", "9d", 0.5488, 0, 0], ["B", "3b", 0, 0, 0.5], ["B", "9e", 0.4489, 0, 0.5], ["O", "9e", 0.5923, 0, 0.5], ["O", "9e", 0.8562, 0, 0.5], ["O", "18f", 0.0237, 0.2112, 0.1826]], "relaxed_in": "r²SCAN+U (U = 2.5 eV on Fe)", "starting_structure": "a measured one from the Crystallography Open Database"}, "notes_on_the_results": {"notes": ["Thermal expansion, quasi-harmonic to first order, in the DFT code with PBEsol, after relaxing the crystal again in that method, to 9.95 Å³ per atom. Its largest moment there is 6.84 μB, where r²SCAN+U gave 6.90. The expansion isn't settled, since its modes vary too much over the zone: a set of wavevectors and a finer one give mean linear coefficients of 3.7 and 1.5 × 10⁻⁶/K. Also, some modes change so steeply with strain that the approximation fails by 300 K, as it does near a soft mode or in a very anharmonic crystal. The mode most at fault lies at 12 cm⁻¹, with 79% of its kinetic energy on O, and has a Grüneisen parameter of −212.0. Taken at face value it gives a mean linear coefficient of 1.5 × 10⁻⁶/K. The numbers that follow may be far off, and aren't counted as results. The phonons are frozen waves at 2 special wavevectors, in supercells of up to 80 atoms, with the crystal pulled and pushed by up to 0.8%. As a check, a set that samples the zone more coarsely (one special wavevector, in a supercell of 80 atoms) gives a mean coefficient of 3.7 × 10⁻⁶/K and a mean Grüneisen parameter of 0.65. Both sets were chosen from the lattice alone, since none of the learned potentials could guide the choice.", "At 300 K the mean linear coefficient is 1.5 × 10⁻⁶/K. The mean coefficient is 0.4 at 200 K, 2.2 at 400 K, 2.6 at 500 K, 3.1 at 700 K, 3.4 at 1000 K and 3.6 at 1300 K, and averages 2.9 from 300 to 1000 K. The modes and the stiffness are kept as at 0 K, so a real crystal's coefficient usually rises further when hot. At 100 K these wavevectors give −2.0, which may be far off, since they stand poorly for the lowest modes.", "At 300 K the coefficient is the mean Grüneisen parameter, 0.27, times the heat capacity, 2.73 J/(K cm³), over three times the bulk modulus, 157.3 GPa by Reuss's bound, all at the volume that zero-point motion gives at 0 K. The first two multiply to the thermal pressure coefficient, by which the pressure rises at fixed volume: 0.73 MPa/K. The full quasi-harmonic approximation, which lets the crystal soften as it swells, runs away by 300 K. Here the full approximation takes each frequency as a straight line in the strain. In our test on seven cubic crystals, a fifth to a third of its rise over the first-order value came from that simplification.", "The lowest third of the modes, at 170 cm⁻¹ on average and with 49% of their kinetic energy on O, have a Grüneisen parameter of −0.87, and add −2.4 × 10⁻⁶/K to the mean coefficient. For the middle third (378 cm⁻¹, 76% on O) those are 1.62 and 3.6, and for the highest (931 cm⁻¹, 54% on O) 0.41 and 0.3. In the coarser set of wavevectors the parameters differ from these by up to 0.75, and the frequencies by up to 1%.", "Modes with a negative Grüneisen parameter, which stiffen as the crystal swells, take 3.7 × 10⁻⁶/K from the mean coefficient, which is 71% of what the rest adds. In the coarser set that share is 26%. They lie at 42 cm⁻¹ on average, with 71% of their kinetic energy on O.", "Zero-point motion changes the static crystal's volume by +0.71%, and warming to 300 K by a further −0.06%, which makes 10.01 Å³ per atom. That takes the bulk modulus from the static crystal's 161.3 GPa to 157.6. The heat capacity at 300 K is 16.5 J/(K·mol of atoms) at constant volume, and 16.5 at constant pressure.", "The calculated modes' frequencies follow, in cm⁻¹ at the volume of 0 K, with each one's Grüneisen parameter under an even pressure in brackets. At q = (0, 1/2, 1/4), which stands for 75.0% of the zone: 56 (−4.93), 70 (−0.63), 74 (−0.21), 95 (0.66), 114 (0.22), 130 (0.21), 152 (0.09), 154 (0.64), 165 (0.31), 178 (0.42), 185 (0.18), 192 (0.91), 201 (0.28), 204 (0.44), 208 (0.38), 224 (0.70), 233 (1.00), 246 (0.75), 253 (1.10), 257 (0.69), 262 (0.64), 266 (1.40), 275 (1.12), 287 (0.93), 294 (2.40), 306 (1.28), 311 (2.55), 321 (1.89), 335 (2.17), 341 (2.32), 347 (2.54), 356 (2.54), 377 (2.13), 400 (1.79), 419 (1.72), 436 (1.65), 542 (0.51), 556 (0.48), 567 (0.57), 571 (0.70), 584 (0.64), 599 (0.70), 616 (0.60), 619 (0.66), 644 (−0.34), 668 (−0.13), 683 (−0.12), 690 (−0.03), 922 (0.74), 936 (0.67), 942 (0.68), 947 (0.70), 1165 (0.82), 1172 (0.81), 1181 (0.78), 1216 (0.74), 1219 (0.70), 1240 (0.66), 1260 (0.62), 1307 (0.56). At q = (0, 0, 3/4), which stands for 25.0% of the zone: 30 (−84), 79 (−0.38), 88 (1.55), 93 (0.18), 110 (0.84), 141 (0.86), 160 (−0.13), 167 (−0.45), 169 (0.25), 179 (0.37), 183 (1.05), 197 (1.13), 198 (0.99), 212 (0.34), 218 (0.74), 219 (0.60), 235 (0.73), 236 (1.21), 238 (0.31), 255 (0.65), 256 (0.76), 273 (1.77), 275 (0.64), 288 (1.18), 299 (2.03), 299 (1.91), 309 (1.60), 322 (2.39), 323 (2.62), 333 (1.69), 353 (2.52), 366 (2.40), 368 (2.33), 392 (2.16), 420 (1.40), 436 (1.64), 530 (0.50), 546 (0.62), 562 (0.49), 581 (0.56), 591 (0.62), 603 (0.82), 620 (0.60), 622 (0.68), 644 (−0.29), 672 (−0.23), 682 (−0.06), 703 (−0.01), 920 (0.75), 937 (0.68), 940 (0.67), 949 (0.70), 1160 (0.84), 1170 (0.80), 1187 (0.78), 1204 (0.74), 1211 (0.74), 1233 (0.66), 1263 (0.62), 1317 (0.57). Here q is in the reciprocal axes of the conventional cell.", "In DFT the crystal is stable at the wavevectors that were calculated, at the volume that it has at rest. But in the learned potential PET-OMat, which relaxes the structure in place of DFT, the crystal has an imaginary mode of 50i cm⁻¹ at rest or under a slight strain. None of the distortions that DFT tried, frozen in with nothing relaxed, lowers its energy noticeably. If it has a very soft mode after all, DFT's wavevectors miss what that adds. Left out are defects, melting and other changes of phase, and any anharmonicity beyond the modes' shift with strain. The spins keep their order at 0 K, so what its loss does to the volume, which makes Invar and other magnets shrink, is left out too."], "on_the_method": {"caveats": ["The full quasi-harmonic approximation, which lets the crystal soften as it swells, runs away by 300 K. Here the full approximation takes each frequency as a straight line in the strain. In our test on seven cubic crystals, a fifth to a third of its rise over the first-order value came from that simplification."]}}, "run_times": {"this_calculation": ["PBEsol single point (40 atoms, 3×3×3 k-mesh, spin-polarised): 30 s on 4 vCPUs (Intel Xeon).", "PBEsol single point, 172 runs (spin-polarised): from 16 s (40 atoms, 108 k-points) to 15 min (80 atoms, 80 k-points) on 16 vCPUs, summing to 11 h.", "PBEsol relaxation (40 atoms, 50 k-points, spin-polarised, 7 steps): 22 s on 16 vCPUs (AMD EPYC).", "The learned potential PET-OMat, relaxation, and quasi-harmonic phonons in supercells (20-atom unit cell): 96 s on 4 vCPUs (AMD EPYC).", "The learned potential PET-OMat, search for soft phonons and shears in small supercells, with nothing relaxed (40-atom unit cell, 4 irreducible q-points): 47 s on 4 vCPUs (AMD EPYC).", "The learned potential PET-MAD, search for soft phonons and shears in small supercells, with nothing relaxed (40-atom unit cell, 4 irreducible q-points): 70 s on 4 vCPUs (AMD EPYC).", "Together these used 171 vCPU-hours."]}}